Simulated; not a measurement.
{"formula": "Mg8In2Sn", "space_group": "C2/m", "property": "electric field gradients and quadrupole couplings", "method": {"name": "r²SCAN", "program": "dft", "known_error": "In our tests on 74 crystals, 83 quadrupole couplings of various elements lay typically 10% from the measured ones, and within 25% four times in five, though small ones can be far off."}, "notes": ["The gradients are for atoms at rest. Vzz is the tensor's principal value of largest size. A coupling is the size of eQVzz/h, for the isotope's tabulated quadrupole moment Q (Stone, IAEA, INDC(NDS)-0833, 2021). A site's number counts its element's sites in the structure's order.", "Spin–orbit coupling is left out, which can move the gradients at and beside In and Sn. In our tests it moved some heavy elements' by next to nothing, and Bi's in Bi₂Se₃ by over half."], "caution": "Some of these results are doubtful; see the notes after them.", "values": {"sites": {"Mg1": {"Vzz_1e21_V_per_m2": 0.11, "asymmetry": 0.4, "isotope": "25Mg", "quadrupole_coupling_size_MHz": 0.525, "highest_NQR_line_MHz": 0.153}, "Mg2": {"Vzz_1e21_V_per_m2": 0.15, "asymmetry": 0.27, "isotope": "25Mg", "quadrupole_coupling_size_MHz": 0.709, "highest_NQR_line_MHz": 0.21}, "Mg3": {"Vzz_1e21_V_per_m2": -0.37, "asymmetry": 0.64, "isotope": "25Mg", "quadrupole_coupling_size_MHz": 1.78, "highest_NQR_line_MHz": 0.501}, "Mg4": {"Vzz_1e21_V_per_m2": -0.27, "asymmetry": 0.69, "isotope": "25Mg", "quadrupole_coupling_size_MHz": 1.3, "highest_NQR_line_MHz": 0.363}, "In": {"Vzz_1e21_V_per_m2": 4.86, "asymmetry": 0.46, "Vzz_axis": "at 54° to its shortest bond (to Mg)", "isotope": "115In", "quadrupole_coupling_size_MHz": 90.8, "highest_NQR_line_MHz": 14.9}, "Sn": {"Vzz_1e21_V_per_m2": -3.63, "asymmetry": 0.62}}}, "structure": {"cell": {"a": 16.164, "b": 4.486, "c": 7.139, "beta": 106.81}, "sites": [["Mg", "4i", 0.0926, 0, 0.4563], ["Mg", "4i", 0.1809, 0, 0.9143], ["Mg", "4i", 0.3597, 0, 0.8094], ["Mg", "4i", 0.4552, 0, 0.2711], ["In", "4i", 0.2774, 0, 0.354], ["Sn", "2a", 0, 0, 0]], "relaxed_in": "r²SCAN", "starting_structure": "a calculated one from the Alexandria database"}, "ground_state": {"method": "r²SCAN", "program": "dft", "energy_above_hull_meV_per_atom": 58, "magnetic_order": "none"}, "notes_on_the_results": {"notes": ["By Löwdin's projections, In's p orbital along the axis of Vzz holds 1.02 electrons, and the two across it 1.15 each on average. These counts move charge from anions to cations, so they compare only between sites with like neighbours, and to about 0.03 electron. In our tests an imbalance of under 0.2 electron followed the gradient poorly.", "At Mg1, Mg2, Mg3, Mg4 and Sn, a coarser mesh of k-points may change the gradient by up to a quarter, or by 0.04 × 10²¹ V/m² where it is small."]}, "run_times": {"this_property": ["r²SCAN single point with electric field gradients, 2 runs (11 atoms): 13 s (392 k-points) and 17 s (800 k-points) on 16 vCPUs (AMD EPYC).", "r²SCAN single point (11 atoms, 392 k-points): 13 s on 16 vCPUs (AMD EPYC).", "Together these used 11 vCPU-minutes."]}}